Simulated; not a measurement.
{"formula": "Nd3WO6(BO3)", "space_group": "P6_3", "property": "electric field gradients and quadrupole couplings", "method": {"name": "r²SCAN", "program": "our DFT code", "known_error": "In our tests on 74 crystals, 83 quadrupole couplings of various elements lay typically 10% from the measured ones, and within 25% four times in five, though small ones can be far off."}, "notes": ["The gradients are for atoms at rest. Vzz is the tensor's principal value of largest size. A coupling is the size of eQVzz/h, for the isotope's tabulated quadrupole moment Q (Stone, IAEA, INDC(NDS)-0833, 2021). A site's number counts its element's sites in the structure's order.", "Spin–orbit coupling is left out, which can move the gradients at and beside W. In our tests it moved some heavy elements' by next to nothing, and Bi's in Bi₂Se₃ by over half.", "We haven't compared a gradient at W with measurement, so the known error doesn't cover it.", "Any hyperfine field from the 4f moments of Nd is left out.", "The remaining notes are on the crystal's structure and ground state.", "Nd is calculated as trivalent, with its 4f electrons held in the core, so their moment and levels are left out. Its PAW file is pslibrary's, regenerated with an added f projector that was set by agreement with VASP.", "The gap in r²SCAN is usually too narrow, but the 4f levels that are left out, above all Pr's and Tb's, can really lie inside a wide gap, and make the real one narrower still.", "The ground state's values with spin–orbit coupling are our DFT code's without it, plus the changes that VASP finds in r²SCAN, since our DFT code can't add it with our PAW files that hold 4f electrons in the core."], "caution": "Some of these results are doubtful; see the notes after them.", "values": {"sites": {"Nd": {"Vzz_1e21_V_per_m2": null}, "W": {"Vzz_1e21_V_per_m2": -26.9, "asymmetry": 0.0}, "B": {"Vzz_1e21_V_per_m2": 2.71, "asymmetry": 0.0, "Vzz_axis": "along c", "isotope": "11B", "quadrupole_coupling_size_MHz": 2.66, "highest_NQR_line_MHz": 1.33}, "O1": {"Vzz_1e21_V_per_m2": -4.17, "asymmetry": 0.95, "isotope": "17O", "quadrupole_coupling_size_MHz": 2.58, "highest_NQR_line_MHz": 0.689}, "O2": {"Vzz_1e21_V_per_m2": -3.32, "asymmetry": 0.38, "isotope": "17O", "quadrupole_coupling_size_MHz": 2.06, "highest_NQR_line_MHz": 0.6}, "O3": {"Vzz_1e21_V_per_m2": -3.18, "asymmetry": 0.75, "isotope": "17O", "quadrupole_coupling_size_MHz": 1.97, "highest_NQR_line_MHz": 0.543}}}, "structure": {"cell": {"a": 8.709, "c": 5.532}, "sites": [["Nd", "6c", 0.0841, 0.3589, 0], ["W", "2b", "1/3", "2/3", 0.4588], ["B", "2a", 0, 0, 0.3425], ["O", "6c", 0.046, 0.1755, 0.3505], ["O", "6c", 0.1389, 0.621, 0.2329], ["O", "6c", 0.2003, 0.7288, 0.6615]], "relaxed_in": "r²SCAN", "starting_structure": "a calculated one from the Materials Project"}, "ground_state": {"method": "r²SCAN", "program": "our DFT code", "energy_above_hull_meV_per_atom": 0, "magnetic_order_without_4f_moments": "none"}, "notes_on_the_results": {"notes": ["In 10²¹ V/m², Vzz comes out as −12.5 (asymmetry 0.30) at Nd. That isn't given as a value, since the 4f electrons are frozen as a round shell, which leaves out their own gradient.", "By Löwdin's projections, B's p orbital along the axis of Vzz holds 0.55 electrons, and the two across it 0.66 each on average. These counts move charge from anions to cations, so they compare only between sites with like neighbours, and to about 0.03 electron. In our tests an imbalance of under 0.2 electron followed the gradient poorly.", "Where the asymmetry is near 1, Vzz's sign and axis say little."]}, "run_times": {"this_property": ["Our DFT code, r²SCAN single point with electric field gradients (28 atoms, 175 k-points): 12 s on 16 vCPUs (AMD EPYC).", "Our DFT code, r²SCAN single point (28 atoms, 175 k-points): 37 s on 16 vCPUs (Intel Xeon).", "Together these used 13 vCPU-minutes."]}}